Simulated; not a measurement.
{"formula": "NdHg", "space_group": "Pm-3m", "property": "magnetic ground state among collinear orders", "method": {"name": "r²SCAN", "program": "our DFT code", "known_error": "On metals with no moment on V to Ni or in an f shell in our tests, it told rightly whether a magnet has a net moment or is an antiferromagnet in 4 of 7, gave moments to 7 of 18 that have no magnetic order, and made weak magnets' moments several times too large. Its competing phases and elements may have used one too. Put on one zero, their energies agreed within 0.13 meV per atom in nine of ten, but about one magnetic run in fifty ended in another state."}, "notes": ["The moments are spins alone, and a site's is that within a sphere whose radius is about 0.4 of its atom's shortest bond.", "The values with spin–orbit coupling rest on a further run, with no atom moved and the spins started along c. All the others leave it out. That run, and the one without it on the same k-points, are VASP's in r²SCAN, since our DFT code can't add it with our PAW files that hold 4f electrons in the core. VASP's hold them there too.", "The polarisation is averaged over about 0.1 eV.", "Nd is calculated as trivalent, with its 4f electrons held in the core, so their moment and levels are left out. Its PAW file is pslibrary's, regenerated with an added f projector that was set by agreement with VASP.", "The ground state's values with spin–orbit coupling are our DFT code's without it, plus the changes that VASP finds in r²SCAN, since our DFT code can't add it with our PAW files that hold 4f electrons in the core."], "caution": "Some of these results are doubtful; see the notes after them.", "values": {"magnetic_order_without_4f_moments": "ferromagnetic", "kind_of_order_is_decided_in_this_method": true, "net_moment_without_4f_moments_μB_per_formula_unit": 0.47, "magnetisation_without_4f_moments_T": 0.099, "site_moments_without_4f_moments_μB": {"Nd": 0.22, "Hg": 0.03}, "spin_polarisation_at_fermi_level_percent_without_4f_moments": 48, "with_spin_orbit": {"sizes_of_spin_moments_without_4f_moments_μB": {"Nd": 0.22}, "net_spin_moment_without_4f_moments_μB_per_formula_unit": 0.47}, "without_it_on_the_same_k_points": {"sizes_of_spin_moments_without_4f_moments_μB": {"Nd": 0.22}, "net_spin_moment_without_4f_moments_μB_per_formula_unit": 0.47}, "list_of_orders": [{"order": "parallel spins", "energy_meV_per_magnetic_atom": 0}, {"order": "no moments", "energy_meV_per_magnetic_atom": 25}]}, "structure": {"cell": {"a": 3.812}, "sites": [["Nd", "1a", 0, 0, 0], ["Hg", "1b", 0.5, 0.5, 0.5]], "relaxed_in": "r²SCAN", "starting_structure": "a measured one from the Crystallography Open Database"}, "ground_state": {"method": "r²SCAN", "program": "our DFT code", "energy_above_hull_meV_per_atom": 0}, "notes_on_the_results": {"notes": ["By their coarse meshes of k-points, the list's energies can be several meV off.", "Its only moments lie outside the 4f shells of Nd. The real crystal's order would be set by the 4f moments, which are left out.", "DFT often gives a metal weak moments, outside its 4f shells, that the real one lacks, so this one's may not be real.", "This is the lowest state found from six collinear starts. The list's distances and energies, per Nd, are from rougher runs with fewer k-points, on the structure relaxed from parallel spins. With the two compared states relaxed and with the full k-points, the best other state lies 25 meV per Nd higher."]}}